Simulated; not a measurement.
{"series": "A free film of polar orthorhombic (Pca2₁) ZrO2 with (011) faces, 4 layers of cations thick, at its crystal's own lattice", "what_changes": "what cancels the polarisation's bound charge", "about": "These values are gathered from the members' own records, and the series may have further members that aren't given here. A pair of members is compared in the methods that have both. The methods disagree on it if two put it in opposite orders, each by more than any stated margin, and it's otherwise too close to tell if one is within that margin. Signs are counted likewise. A percentage is null where the mean size is within the margin. Agreement between methods doesn't show that they're right.", "quantities": [{"quantity": "the film's gap, in eV", "methods_and_checks": [{"for": ["nothing"], "about": "Single points, in VASP unless another code is named, on r²SCAN+rVV10 structures that the learned potential PET-MAD searched, at 0 K with static nuclei. One-shot HSE06 is HSE06's energy and levels on r²SCAN+rVV10's orbitals, without self-consistency. The crystals' ionisation energies in HSE06, one-shot or self-consistent, against 9 from photoemission on oxides and GaN: 7% off on average (our mark is 10%), and 3 are too large in size; the changes between them are 71% off (mark 50%), and 24 of 27 go the right way. This missed our marks. A search with twice the effort, from another seed, found a lower form, by over 0.02 J/m², in 0 of 40 bare films that keep their phase. The largest gain was 0.00 J/m², or 0% of their mean surface energy. The records give the forms so found, but a film with no such start may have missed as much. One-shot gaps are wider than self-consistent ones by 10% in TiO2, 32% in CeO2, and within 5% of them in our other compounds that had both."}, {"for": ["1 × (F⁻ added on the polarisation's positive face and O replaced by F on its negative one)"], "about": "Single points, in VASP unless another code is named, on r²SCAN+rVV10 structures that the learned potential PET-MAD searched, at 0 K with static nuclei. One-shot HSE06 is HSE06's energy and levels on r²SCAN+rVV10's orbitals, without self-consistency. The crystals' ionisation energies in HSE06, one-shot or self-consistent, against 9 from photoemission on oxides and GaN: 7% off on average (our mark is 10%), and 3 are too large in size; the changes between them are 71% off (mark 50%), and 24 of 27 go the right way. This missed our marks. A search with twice the effort, from another seed, found a lower form, by over 0.02 J/m², in 3 of 34 films with an ending or moved ions that keep their phase. The largest gain was 0.09 J/m², or 8% of their mean surface energy. The records give the forms so found, but a film with no such start may have missed as much. One-shot gaps are wider than self-consistent ones by 10% in TiO2, 32% in CeO2, and within 5% of them in our other compounds that had both."}, {"for": ["1 × (OH⁻ added on the polarisation's positive face and H⁺ added on its negative one)"], "about": "Single points, in VASP unless another code is named, on r²SCAN+rVV10 structures that the learned potential PET-MAD searched, at 0 K with static nuclei. One-shot HSE06 is HSE06's energy and levels on r²SCAN+rVV10's orbitals, without self-consistency. The crystals' ionisation energies in HSE06, one-shot or self-consistent, against 9 from photoemission on oxides and GaN: 7% off on average (our mark is 10%), and 3 are too large in size; the changes between them are 71% off (mark 50%), and 24 of 27 go the right way. This missed our marks. A search with twice the effort, from another seed, found a lower form, by over 0.02 J/m², in 3 of 34 films with an ending or moved ions that keep their phase. The largest gain was 0.09 J/m², or 8% of their mean surface energy. The records give the forms so found, but a film with no such start may have missed as much. With hydrogen on the faces, the levels depend on which of several nearly tied arrangements is lowest. In 33 of our first 94 watered films with several forms, those within 0.1 eV of each other differed by over 0.5 eV in the vacuum's step, and by up to 1.9 eV, or 30% of an ionisation energy. One-shot gaps are wider than self-consistent ones by 10% in TiO2, 32% in CeO2, and within 5% of them in our other compounds that had both."}], "members": [{"member": "nothing", "note": "It has left its phase, as it was cut.", "r²SCAN+rVV10": 4.1, "one-shot HSE06": 5.28, "HSE06": 5.19}, {"member": "1 × (F⁻ added on the polarisation's positive face and O replaced by F on its negative one)", "r²SCAN+rVV10": 4.13, "one-shot HSE06": 5.33, "HSE06": 5.17}, {"member": "1 × (OH⁻ added on the polarisation's positive face and H⁺ added on its negative one)", "r²SCAN+rVV10": 4.02, "one-shot HSE06": 5.21, "HSE06": 5.05}], "agreement": {"margin": 0.05, "all methods": {"on_each_member's_sign": {"agree": 3, "disagree": 0}, "on_each_pair's_order": {"agree": 2, "disagree": 0, "too_close_to_tell": 1}}, "one-shot HSE06 against r²SCAN+rVV10": {"on_each_member's_sign": {"agree": 3, "disagree": 0}, "on_each_pair's_order": {"agree": 2, "disagree": 0, "too_close_to_tell": 1}, "mean_difference": 1.19, "mean_absolute_difference_as_percent_of_the_mean_size": 29.1, "mean_absolute_difference_in_changes_between_members_as_percent_of_their_mean_size": 18.2}, "HSE06 against r²SCAN+rVV10": {"on_each_member's_sign": {"agree": 3, "disagree": 0}, "on_each_pair's_order": {"agree": 2, "disagree": 0, "too_close_to_tell": 1}, "mean_difference": 1.05, "mean_absolute_difference_as_percent_of_the_mean_size": 25.8, "mean_absolute_difference_in_changes_between_members_as_percent_of_their_mean_size": 54.5}}}, {"quantity": "the crystal's ionisation energy through the film's faces, as their mean, in eV", "methods_and_checks": [{"for": ["nothing"], "about": "Single points, in VASP unless another code is named, on r²SCAN+rVV10 structures that the learned potential PET-MAD searched, at 0 K with static nuclei. One-shot HSE06 is HSE06's energy and levels on r²SCAN+rVV10's orbitals, without self-consistency. The crystals' ionisation energies in HSE06, one-shot or self-consistent, against 9 from photoemission on oxides and GaN: 7% off on average (our mark is 10%), and 3 are too large in size; the changes between them are 71% off (mark 50%), and 24 of 27 go the right way. This missed our marks. A search with twice the effort, from another seed, found a lower form, by over 0.02 J/m², in 0 of 40 bare films that keep their phase. The largest gain was 0.00 J/m², or 0% of their mean surface energy. The records give the forms so found, but a film with no such start may have missed as much. One-shot gaps are wider than self-consistent ones by 10% in TiO2, 32% in CeO2, and within 5% of them in our other compounds that had both."}, {"for": ["1 × (F⁻ added on the polarisation's positive face and O replaced by F on its negative one)"], "about": "Single points, in VASP unless another code is named, on r²SCAN+rVV10 structures that the learned potential PET-MAD searched, at 0 K with static nuclei. One-shot HSE06 is HSE06's energy and levels on r²SCAN+rVV10's orbitals, without self-consistency. The crystals' ionisation energies in HSE06, one-shot or self-consistent, against 9 from photoemission on oxides and GaN: 7% off on average (our mark is 10%), and 3 are too large in size; the changes between them are 71% off (mark 50%), and 24 of 27 go the right way. This missed our marks. A search with twice the effort, from another seed, found a lower form, by over 0.02 J/m², in 3 of 34 films with an ending or moved ions that keep their phase. The largest gain was 0.09 J/m², or 8% of their mean surface energy. The records give the forms so found, but a film with no such start may have missed as much. One-shot gaps are wider than self-consistent ones by 10% in TiO2, 32% in CeO2, and within 5% of them in our other compounds that had both."}, {"for": ["1 × (OH⁻ added on the polarisation's positive face and H⁺ added on its negative one)"], "about": "Single points, in VASP unless another code is named, on r²SCAN+rVV10 structures that the learned potential PET-MAD searched, at 0 K with static nuclei. One-shot HSE06 is HSE06's energy and levels on r²SCAN+rVV10's orbitals, without self-consistency. The crystals' ionisation energies in HSE06, one-shot or self-consistent, against 9 from photoemission on oxides and GaN: 7% off on average (our mark is 10%), and 3 are too large in size; the changes between them are 71% off (mark 50%), and 24 of 27 go the right way. This missed our marks. A search with twice the effort, from another seed, found a lower form, by over 0.02 J/m², in 3 of 34 films with an ending or moved ions that keep their phase. The largest gain was 0.09 J/m², or 8% of their mean surface energy. The records give the forms so found, but a film with no such start may have missed as much. With hydrogen on the faces, the levels depend on which of several nearly tied arrangements is lowest. In 33 of our first 94 watered films with several forms, those within 0.1 eV of each other differed by over 0.5 eV in the vacuum's step, and by up to 1.9 eV, or 30% of an ionisation energy. One-shot gaps are wider than self-consistent ones by 10% in TiO2, 32% in CeO2, and within 5% of them in our other compounds that had both."}], "members": [{"member": "nothing", "note": "It has left its phase, as it was cut."}, {"member": "1 × (F⁻ added on the polarisation's positive face and O replaced by F on its negative one)", "r²SCAN+rVV10": 7.53, "one-shot HSE06": 8.28, "HSE06": 8.29}, {"member": "1 × (OH⁻ added on the polarisation's positive face and H⁺ added on its negative one)", "r²SCAN+rVV10": 6.64, "one-shot HSE06": 7.39, "HSE06": 7.38}], "agreement": {"margin": 0.05, "all methods": {"on_each_member's_sign": {"agree": 2, "disagree": 0}, "on_each_pair's_order": {"agree": 1, "disagree": 0}}, "one-shot HSE06 against r²SCAN+rVV10": {"on_each_member's_sign": {"agree": 2, "disagree": 0}, "on_each_pair's_order": {"agree": 1, "disagree": 0}, "mean_difference": 0.75, "mean_absolute_difference_as_percent_of_the_mean_size": 10.6, "mean_absolute_difference_in_changes_between_members_as_percent_of_their_mean_size": 0.0}, "HSE06 against r²SCAN+rVV10": {"on_each_member's_sign": {"agree": 2, "disagree": 0}, "on_each_pair's_order": {"agree": 1, "disagree": 0}, "mean_difference": 0.75, "mean_absolute_difference_as_percent_of_the_mean_size": 10.6, "mean_absolute_difference_in_changes_between_members_as_percent_of_their_mean_size": 2.2}}}, {"quantity": "the mean surface stress, in N/m", "methods_and_checks": [{"for": ["nothing"], "about": "Single points, in VASP unless another code is named, on r²SCAN+rVV10 structures that the learned potential PET-MAD searched, at 0 K with static nuclei. One-shot HSE06 is HSE06's energy and levels on r²SCAN+rVV10's orbitals, without self-consistency. It hasn't been checked against measurements. A search with twice the effort, from another seed, found a lower form, by over 0.02 J/m², in 0 of 40 bare films that keep their phase. The largest gain was 0.00 J/m², or 0% of their mean surface energy. The records give the forms so found, but a film with no such start may have missed as much."}, {"for": ["1 × (F⁻ added on the polarisation's positive face and O replaced by F on its negative one)", "1 × (OH⁻ added on the polarisation's positive face and H⁺ added on its negative one)"], "about": "Single points, in VASP unless another code is named, on r²SCAN+rVV10 structures that the learned potential PET-MAD searched, at 0 K with static nuclei. One-shot HSE06 is HSE06's energy and levels on r²SCAN+rVV10's orbitals, without self-consistency. It hasn't been checked against measurements. A search with twice the effort, from another seed, found a lower form, by over 0.02 J/m², in 3 of 34 films with an ending or moved ions that keep their phase. The largest gain was 0.09 J/m², or 8% of their mean surface energy. The records give the forms so found, but a film with no such start may have missed as much."}], "members": [{"member": "nothing", "note": "It has left its phase, as it was cut."}, {"member": "1 × (F⁻ added on the polarisation's positive face and O replaced by F on its negative one)", "r²SCAN+rVV10": 1.32}, {"member": "1 × (OH⁻ added on the polarisation's positive face and H⁺ added on its negative one)", "r²SCAN+rVV10": 1.27}]}, {"quantity": "the vacuum's level beside the polarisation's negative face, over that beside its positive one, in eV", "methods_and_checks": [{"for": ["nothing"], "about": "Single points, in VASP unless another code is named, on r²SCAN+rVV10 structures that the learned potential PET-MAD searched, at 0 K with static nuclei. One-shot HSE06 is HSE06's energy and levels on r²SCAN+rVV10's orbitals, without self-consistency. It hasn't been checked against measurements. A search with twice the effort, from another seed, found a lower form, by over 0.02 J/m², in 0 of 40 bare films that keep their phase. The largest gain was 0.00 J/m², or 0% of their mean surface energy. The records give the forms so found, but a film with no such start may have missed as much."}, {"for": ["1 × (F⁻ added on the polarisation's positive face and O replaced by F on its negative one)"], "about": "Single points, in VASP unless another code is named, on r²SCAN+rVV10 structures that the learned potential PET-MAD searched, at 0 K with static nuclei. One-shot HSE06 is HSE06's energy and levels on r²SCAN+rVV10's orbitals, without self-consistency. It hasn't been checked against measurements. A search with twice the effort, from another seed, found a lower form, by over 0.02 J/m², in 3 of 34 films with an ending or moved ions that keep their phase. The largest gain was 0.09 J/m², or 8% of their mean surface energy. The records give the forms so found, but a film with no such start may have missed as much."}, {"for": ["1 × (OH⁻ added on the polarisation's positive face and H⁺ added on its negative one)"], "about": "Single points, in VASP unless another code is named, on r²SCAN+rVV10 structures that the learned potential PET-MAD searched, at 0 K with static nuclei. One-shot HSE06 is HSE06's energy and levels on r²SCAN+rVV10's orbitals, without self-consistency. It hasn't been checked against measurements. A search with twice the effort, from another seed, found a lower form, by over 0.02 J/m², in 3 of 34 films with an ending or moved ions that keep their phase. The largest gain was 0.09 J/m², or 8% of their mean surface energy. The records give the forms so found, but a film with no such start may have missed as much. With hydrogen on the faces, the levels depend on which of several nearly tied arrangements is lowest. In 33 of our first 94 watered films with several forms, those within 0.1 eV of each other differed by over 0.5 eV in the vacuum's step, and by up to 1.9 eV, or 30% of an ionisation energy."}], "members": [{"member": "nothing", "note": "It has left its phase, as it was cut.", "r²SCAN+rVV10": 0.0, "r²SCAN": 0.0, "PBEsol": 0.0, "LDA": 0.0}, {"member": "1 × (F⁻ added on the polarisation's positive face and O replaced by F on its negative one)", "r²SCAN+rVV10": -1.8, "r²SCAN": -1.8, "PBEsol": -1.68, "LDA": -1.67}, {"member": "1 × (OH⁻ added on the polarisation's positive face and H⁺ added on its negative one)", "r²SCAN+rVV10": -1.04, "r²SCAN": -1.05, "PBEsol": -0.92, "LDA": -0.89}], "agreement": {"margin": 0.05, "all methods": {"on_each_member's_sign": {"agree": 2, "disagree": 0, "too_close_to_tell": 1}, "on_each_pair's_order": {"agree": 3, "disagree": 0}}, "r²SCAN against r²SCAN+rVV10": {"on_each_member's_sign": {"agree": 2, "disagree": 0, "too_close_to_tell": 1}, "on_each_pair's_order": {"agree": 3, "disagree": 0}, "mean_difference": -0.00333, "mean_absolute_difference_as_percent_of_the_mean_size": 0.4, "mean_absolute_difference_in_changes_between_members_as_percent_of_their_mean_size": 0.6}, "PBEsol against r²SCAN+rVV10": {"on_each_member's_sign": {"agree": 2, "disagree": 0, "too_close_to_tell": 1}, "on_each_pair's_order": {"agree": 3, "disagree": 0}, "mean_difference": 0.08, "mean_absolute_difference_as_percent_of_the_mean_size": 8.5, "mean_absolute_difference_in_changes_between_members_as_percent_of_their_mean_size": 6.7}, "LDA against r²SCAN+rVV10": {"on_each_member's_sign": {"agree": 2, "disagree": 0, "too_close_to_tell": 1}, "on_each_pair's_order": {"agree": 3, "disagree": 0}, "mean_difference": 0.0933, "mean_absolute_difference_as_percent_of_the_mean_size": 9.9, "mean_absolute_difference_in_changes_between_members_as_percent_of_their_mean_size": 8.3}}}, {"quantity": "the polar shift in the film's middle, as a percentage of the crystal's", "methods_and_checks": [{"for": ["nothing"], "about": "Single points, in VASP unless another code is named, on r²SCAN+rVV10 structures that the learned potential PET-MAD searched, at 0 K with static nuclei. One-shot HSE06 is HSE06's energy and levels on r²SCAN+rVV10's orbitals, without self-consistency. It hasn't been checked against measurements. A search with twice the effort, from another seed, found a lower form, by over 0.02 J/m², in 0 of 40 bare films that keep their phase. The largest gain was 0.00 J/m², or 0% of their mean surface energy. The records give the forms so found, but a film with no such start may have missed as much."}, {"for": ["1 × (F⁻ added on the polarisation's positive face and O replaced by F on its negative one)"], "about": "Single points, in VASP unless another code is named, on r²SCAN+rVV10 structures that the learned potential PET-MAD searched, at 0 K with static nuclei. One-shot HSE06 is HSE06's energy and levels on r²SCAN+rVV10's orbitals, without self-consistency. It hasn't been checked against measurements. A search with twice the effort, from another seed, found a lower form, by over 0.02 J/m², in 3 of 34 films with an ending or moved ions that keep their phase. The largest gain was 0.09 J/m², or 8% of their mean surface energy. The records give the forms so found, but a film with no such start may have missed as much."}, {"for": ["1 × (OH⁻ added on the polarisation's positive face and H⁺ added on its negative one)"], "about": "Single points, in VASP unless another code is named, on r²SCAN+rVV10 structures that the learned potential PET-MAD searched, at 0 K with static nuclei. One-shot HSE06 is HSE06's energy and levels on r²SCAN+rVV10's orbitals, without self-consistency. It hasn't been checked against measurements. A search with twice the effort, from another seed, found a lower form, by over 0.02 J/m², in 3 of 34 films with an ending or moved ions that keep their phase. The largest gain was 0.09 J/m², or 8% of their mean surface energy. The records give the forms so found, but a film with no such start may have missed as much. With hydrogen on the faces, the levels depend on which of several nearly tied arrangements is lowest. In 33 of our first 94 watered films with several forms, those within 0.1 eV of each other differed by over 0.5 eV in the vacuum's step, and by up to 1.9 eV, or 30% of an ionisation energy."}], "members": [{"member": "nothing", "note": "It has left its phase, as it was cut."}, {"member": "1 × (F⁻ added on the polarisation's positive face and O replaced by F on its negative one)", "r²SCAN+rVV10": 111.0}, {"member": "1 × (OH⁻ added on the polarisation's positive face and H⁺ added on its negative one)", "r²SCAN+rVV10": 115.0}]}]}